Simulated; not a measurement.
{"formula": "Cu7O4(TeO4)2(SO4)2", "space_group": "P-1", "property": "electric field gradients and quadrupole couplings", "method": {"name": "r²SCAN", "program": "dft", "known_error": "In our tests on 74 crystals, none a known magnet or with a U, 83 quadrupole couplings lay typically 10% from the measured ones, but small ones can be far off, and in four salts with nearly degenerate d orbitals Fe's Mössbauer splittings were mostly 1.6 to 3 times too large."}, "notes": ["The gradients are for atoms at rest. Vzz is the tensor's principal value of largest size. A coupling is the size of eQVzz/h, for the isotope's tabulated quadrupole moment Q (Stone, IAEA, INDC(NDS)-0833, 2021). A site's number counts its element's sites in the structure's order.", "Spin–orbit coupling is left out, which can move the gradients at and beside Te. In our tests it moved some heavy elements' by next to nothing, and Bi's in Bi₂Se₃ by over half.", "The gradients are those of the magnetic state, whose order, uneven filling of the orbitals or slight distortion can give a site a gradient or an asymmetry that the structure's symmetry forbids. Where it makes a site's atoms differ, the largest is given. An NQR line leaves out the hyperfine field of that order, which would split it.", "The remaining notes are on the crystal's structure and ground state.", "Without a U, r²SCAN can turn an insulating oxide or halide with moments into a metal.", "r²SCAN can give a metal moments that are too large, or that the real one lacks, and can choose the wrong order."], "caution": "Some of these results are doubtful; see the notes after them.", "values": {"sites": {"Cu1": {"Vzz_1e21_V_per_m2": -16.4, "asymmetry": 0.13, "Vzz_axis": "at 86° to its shortest bond (to O)", "isotope": "63Cu", "quadrupole_coupling_size_MHz": 87.2, "highest_NQR_line_MHz": 43.7}, "Cu2": {"Vzz_1e21_V_per_m2": -10.9, "asymmetry": 0.31, "Vzz_axis": "at 86° to its shortest bond (to O)", "isotope": "63Cu", "quadrupole_coupling_size_MHz": 58.2, "highest_NQR_line_MHz": 29.6}, "Cu3": {"Vzz_1e21_V_per_m2": -16.1, "asymmetry": 0.18, "Vzz_axis": "at 90° to its shortest bond (to O)", "isotope": "63Cu", "quadrupole_coupling_size_MHz": 85.5, "highest_NQR_line_MHz": 43.0}, "Cu4": {"Vzz_1e21_V_per_m2": -13.9, "asymmetry": 0.05, "Vzz_axis": "at 88° to its shortest bond (to O)", "isotope": "63Cu", "quadrupole_coupling_size_MHz": 73.8, "highest_NQR_line_MHz": 36.9}, "Cu5": {"Vzz_1e21_V_per_m2": -15.1, "asymmetry": 0.09, "Vzz_axis": "at 87° to its shortest bond (to O)", "isotope": "63Cu", "quadrupole_coupling_size_MHz": 80.4, "highest_NQR_line_MHz": 40.2}, "Te": {"Vzz_1e21_V_per_m2": -46.9, "asymmetry": 0.02}, "S": {"Vzz_1e21_V_per_m2": -2.86, "asymmetry": 0.91, "isotope": "33S", "quadrupole_coupling_size_MHz": 4.8, "highest_NQR_line_MHz": 2.71}, "O1": {"Vzz_1e21_V_per_m2": 14.4, "asymmetry": 0.7, "isotope": "17O", "quadrupole_coupling_size_MHz": 8.9, "highest_NQR_line_MHz": 2.47}, "O2": {"Vzz_1e21_V_per_m2": 14.6, "asymmetry": 0.17, "isotope": "17O", "quadrupole_coupling_size_MHz": 9.06, "highest_NQR_line_MHz": 2.7}, "O3": {"Vzz_1e21_V_per_m2": 13.1, "asymmetry": 0.03, "isotope": "17O", "quadrupole_coupling_size_MHz": 8.11, "highest_NQR_line_MHz": 2.43}, "O4": {"Vzz_1e21_V_per_m2": -12.7, "asymmetry": 0.76, "isotope": "17O", "quadrupole_coupling_size_MHz": 7.86, "highest_NQR_line_MHz": 2.16}, "O5": {"Vzz_1e21_V_per_m2": -7.94, "asymmetry": 0.33, "isotope": "17O", "quadrupole_coupling_size_MHz": 4.92, "highest_NQR_line_MHz": 1.44}, "O6": {"Vzz_1e21_V_per_m2": -13.6, "asymmetry": 0.33, "isotope": "17O", "quadrupole_coupling_size_MHz": 8.4, "highest_NQR_line_MHz": 2.47}, "O7": {"Vzz_1e21_V_per_m2": 12.1, "asymmetry": 0.17, "isotope": "17O", "quadrupole_coupling_size_MHz": 7.47, "highest_NQR_line_MHz": 2.23}, "O8": {"Vzz_1e21_V_per_m2": -11.6, "asymmetry": 0.5, "isotope": "17O", "quadrupole_coupling_size_MHz": 7.15, "highest_NQR_line_MHz": 2.05}, "O9": {"Vzz_1e21_V_per_m2": -11.5, "asymmetry": 0.12, "isotope": "17O", "quadrupole_coupling_size_MHz": 7.11, "highest_NQR_line_MHz": 2.13}, "O10": {"Vzz_1e21_V_per_m2": -11.7, "asymmetry": 0.82, "isotope": "17O", "quadrupole_coupling_size_MHz": 7.21, "highest_NQR_line_MHz": 1.96}}}, "structure": {"cell": {"a": 6.985, "b": 7.512, "c": 7.712, "alpha": 79.11, "beta": 77.74, "gamma": 86.49}, "sites": [["Cu", "1a", 0, 0, 0], ["Cu", "1e", 0.5, 0.5, 0], ["Cu", "1f", 0.5, 0, 0.5], ["Cu", "2i", 0.123, 0.681, 0.1932], ["Cu", "2i", 0.2539, 0.0336, 0.2624], ["Te", "2i", 0.3736, 0.3099, 0.7546], ["S", "2i", 0.0962, 0.7042, 0.6614], ["O", "2i", 0.0053, 0.1347, 0.2617], ["O", "2i", 0.0179, 0.5363, 0.7863], ["O", "2i", 0.0667, 0.7114, 0.4802], ["O", "2i", 0.117, 0.1846, 0.8262], ["O", "2i", 0.2217, 0.913, 0.0853], ["O", "2i", 0.2957, 0.1324, 0.443], ["O", "2i", 0.3018, 0.7159, 0.6719], ["O", "2i", 0.3352, 0.3198, 0.0034], ["O", "2i", 0.3693, 0.5719, 0.2099], ["O", "2i", 0.5005, 0.074, 0.722]], "relaxed_in": "r²SCAN", "starting_structure": "a calculated one from the Materials Project"}, "ground_state": {"method": "r²SCAN", "program": "dft", "energy_above_hull_meV_per_atom": 153, "magnetic_order": "ferromagnetic"}, "notes_on_the_results": {"notes": ["By Löwdin's projections, Cu1's d orbitals hold 9.14 electrons, and dxy + dx²−y² − (dxz + dyz)/2 − dz² is −0.70, with z along the axis of Vzz; Cu3's d orbitals hold 9.12 electrons, and dxy + dx²−y² − (dxz + dyz)/2 − dz² is −0.69, with z along the axis of Vzz; Cu5's d orbitals hold 9.13 electrons, and dxy + dx²−y² − (dxz + dyz)/2 − dz² is −0.69, with z along the axis of Vzz. These counts move charge from anions to cations, so they compare only between sites with like neighbours, and to about 0.03 electron. A positive imbalance makes Vzz more positive, but uneven p orbitals, which aren't counted, often outweigh it.", "At Te, S, O1, O2, O3, O4, O5, O6, O7, O8, O9 and O10, a coarser mesh of k-points may change the gradient by up to a quarter, or by 0.04 × 10²¹ V/m² where it is small.", "Where the asymmetry is near 1, Vzz's sign and axis say little."]}, "run_times": {"this_property": ["r²SCAN single point with electric field gradients, 2 runs (31 atoms, spin-polarised): 3.0 min (150 k-points) and 8.8 min (288 k-points) on 16 vCPUs (Intel Xeon).", "r²SCAN single point (31 atoms, 280 k-points, spin-polarised): 12 min on 16 vCPUs (Intel Xeon).", "Together these used 6.4 vCPU-hours."]}}